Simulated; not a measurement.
{"formula": "ZnTiWO6", "space_group": "P-31c", "property": "band gap", "method": {"name": "HSE06, without phonons or spin–orbit coupling, but for the values that name the coupling", "program": "dft"}, "notes": ["HSE06's band edges were sought on its k-mesh, at points where the ground state's bands lie at or near their edges, and where its own levels pointed to a narrower gap. So a place that symmetry doesn't fix is usually taken from those bands, and is only rough.", "The change that spin–orbit coupling makes to the gap is from HSE06 made self-consistent with it.", "Coordinates of k are in the reciprocal axes of the conventional cell."], "structure": {"cell": {"a": 5.035, "c": 8.922}, "sites": [["Zn", "2b", 0, 0, 0], ["Ti", "2c", "1/3", "2/3", 0.25], ["W", "2d", "2/3", "1/3", 0.25], ["O", "12i", 0.0058, 0.3555, 0.6335]], "relaxed_in": "r²SCAN", "starting_structure": "a calculated one from the Alexandria database"}, "values": {"band_gap_eV": 4.1, "gap_type": "indirect", "valence_top_at": "near k = (0.25, 0, 0)", "conduction_bottom_at": "near k = (0.35, 0.31, 0.45)", "least_direct_gap_eV": 4.3, "least_direct_gap_at": "M", "band_gap_with_spin_orbit_eV": 4.08, "least_direct_gap_with_spin_orbit_eV": 4.28}, "ground_state": {"method": "r²SCAN", "program": "dft", "energy_above_hull_meV_per_atom": 85, "band_gap_eV": 3.04, "band_gap_with_spin_orbit_eV": 3.02, "magnetic_order": "none"}, "notes_on_the_results": {"on_the_method": {"known_error": "In our tests on 35 oxides of early transition metals to which it gave over 4 eV, HSE06's gap was always wider than the measured one, mostly an edge of absorption, by 1.0 eV on average."}}, "run_times": {"this_property": ["HSE06 single point with band energies, 2 runs (18 atoms): 20 s (32 k-points, bands at 2 k-points) and 28 s (48 k-points, bands at 5 k-points) on 16 vCPUs (AMD EPYC).", "HSE06+SOC single point with band energies (18 atoms, 32 k-points, bands at 2 k-points): 2.8 min on 16 vCPUs (AMD EPYC).", "Together these used 57 vCPU-minutes."]}}